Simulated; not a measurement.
{"formula": "Na2ZrSeS2", "space_group": "C2/m", "property": "relaxed structure and formation energy", "method": {"name": "r²SCAN", "program": "dft", "known_error": "On compounds other than oxides and halides in our tests, it missed measured formation enthalpies by 0.06 eV per atom and volumes by 1.6% on average. Its competing phases and elements may have used any of our builds. Put on one zero, their energies agreed within 0.13 meV per atom in nine of ten, but about one magnetic run in fifty ended in another state."}, "notes": ["A learned potential took the relaxation's first steps, and DFT finished it. No distortion of lower symmetry was looked for, except any that an order of spins or orbitals brings, so the crystal may be unstable against one.", "The hull is built from a list of measured and predicted phases of these elements, in the same method. Most of those were relaxed by a learned potential and then loosely by DFT, which in a few left the potential's cell as it was.", "In our tests the cohesive energies of 22 transition metals missed by 0.4 eV per atom on average, and a compound carries its elements' errors in proportion.", "A label such as Na1 counts that element's sites, in the structure's order.", "Our list of phases has no other structure of this formula, so none was compared.", "The gap in r²SCAN is typically 20 to 30% too narrow, by our tests."], "values": {"formation_energy_eV_per_atom": -1.656, "energy_above_hull_meV_per_atom": 5, "cohesive_energy_eV_per_atom": 4.37, "band_gap_eV": 2.01, "gap_is_direct": false, "least_direct_gap_eV": 2.23, "density_g_per_cm3": 3.5, "volume_Å3_per_atom": 22.14, "magnetic_order": "none", "dimensions_of_bonding": 3, "is_polar": false, "nearest_neighbours_Å": {"Zr–S": 2.55, "Zr–Se": 2.74, "Na–Se": 2.78, "Na–S": 2.8}, "neighbours": {"Na1": "2 Se at 2.78 Å and 4 S at 3.02 Å [NaSe₂S₄ octahedron, angles 81 to 99°]", "Na2": "2 Se at 2.85 Å and 4 S at 2.86 Å [NaSe₂S₄ octahedron, angles 83 to 97°]", "Na3": "4 S (2 at 2.80 and 2 at 3.04 Å) and 2 Se at 2.93 Å [NaS₄Se₂ octahedron, angles 79 to 99°]", "Zr": "4 S (2 at 2.55 and 2 at 2.60 Å) and 2 Se at 2.74 Å [ZrS₄Se₂ octahedron, angles 82 to 96°]", "Se": "2 Zr at 2.74 Å and 4 Na (1 at 2.78, 1 at 2.85 and 2 at 2.93 Å)", "S": "2 Zr at 2.55 and 2.60 Å and 4 Na at 2.80 to 3.04 Å"}, "shortest_distances_of_other_pairs_Å": {"Zr–Zr": 3.81, "Na–Zr": 3.85, "Na–Na": 3.88}, "lowest_mixture_of_other_formulas": [{"formula": "Na2ZrS3", "space_group": "C2/m", "share_of_atoms": 0.667, "formation_energy_eV_per_atom": -1.718, "structure_is_from": "the Materials Project"}, {"formula": "Na2ZrSe3", "space_group": "C2/m", "share_of_atoms": 0.333, "formation_energy_eV_per_atom": -1.549, "structure_is_from": "the Materials Project"}], "energy_above_that_mixture_meV_per_atom": 5}, "structure": {"cell": {"a": 6.728, "b": 11.809, "c": 7.077, "beta": 109.12}, "sites": [["Na", "2a", 0, 0, 0], ["Na", "2d", 0, 0.5, 0.5], ["Na", "4g", 0, 0.3357, 0], ["Zr", "4h", 0, 0.1744, 0.5], ["Se", "4i", 0.221, 0, 0.7291], ["S", "8j", 0.2435, 0.1814, 0.2816]], "relaxed_in": "r²SCAN", "before_relaxation": {"source": "a calculated one from the Open Quantum Materials Database", "space_group": "C2/m", "cell": {"a": 6.736, "b": 11.845, "c": 7.095, "beta": 109.05}, "sites": [["Na", "2a", 0, 0, 0], ["Na", "2d", 0, 0.5, 0.5], ["Na", "4g", 0, 0.3365, 0], ["Zr", "4h", 0, 0.1756, 0.5], ["Se", "4i", 0.2198, 0, 0.7282], ["S", "8j", 0.2426, 0.1813, 0.2802]]}}, "notes_on_the_results": {"notes": ["Through their 2 Se and 4 S, Na1 and Na3 each share edges with 8 Na and 4 Zr, and corners with 2 Na (Na–Se/S–Na 168 to 172°) and 4 Zr. Through its 2 Se and 4 S, Na2 shares edges with 6 Na and 6 Zr, and corners with 6 Na (Na–Se/S–Na 168 to 172°). Through its 2 Se and 4 S, Zr shares edges with 9 Na and 3 Zr, and corners with 6 Na.", "The formation energy is relative to bcc Na, ω-Zr (lower in r²SCAN than its usual form), trigonal Se and orthorhombic S₈.", "No moments survive from a start with parallel spins.", "The band gap is indirect, from Γ to a point near k = (0.52, 0.35, −0.36). The least direct gap lies at the zone-boundary point k = (0.5, 0.5, −0.5). Here k is in the reciprocal axes of the conventional cell."]}, "run_times": {"relaxation_and_ground_state": ["The learned potential PET-MAD, first guess at the structure, which DFT may not use (12 atoms): 12 s on 4 vCPUs (AMD EPYC).", "r²SCAN single point, 2 runs (12 atoms): 18 s (36 k-points, spin-polarised) and 39 s (160 k-points) on 4 vCPUs (Intel Xeon).", "r²SCAN relaxation (12 atoms, 36 k-points, 5 steps): 24 s on 4 vCPUs (Intel Xeon).", "r²SCAN single point with band energies (12 atoms, 36 k-points, bands at 93 k-points): 14 s on 16 vCPUs (Intel Xeon).", "r²SCAN single point with band energies, 2 runs (12 atoms, 36 k-points): 19 s (bands at 30 k-points) and 27 s (bands at 48 k-points) on 4 vCPUs (Intel Xeon).", "Together these used 13 vCPU-minutes."]}}